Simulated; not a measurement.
{"formula": "Pb2Cd(BO3)2", "space_group": "C2/m", "property": "electric field gradients and quadrupole couplings", "method": {"name": "r²SCAN", "program": "dft", "known_error": "In our tests on 74 crystals, 83 quadrupole couplings of various elements lay typically 10% from the measured ones, and within 25% four times in five, though small ones can be far off."}, "notes": ["The gradients are for atoms at rest. Vzz is the tensor's principal value of largest size. A coupling is the size of eQVzz/h, for the isotope's tabulated quadrupole moment Q (Stone, IAEA, INDC(NDS)-0833, 2021). A site's number counts its element's sites in the structure's order.", "Spin–orbit coupling is left out, which can move the gradients at and beside Pb. In our tests it moved some heavy elements' by next to nothing, and Bi's in Bi₂Se₃ by over half.", "We haven't compared a gradient at Pb with measurement, so the known error doesn't cover it.", "The remaining notes are on the crystal's structure and ground state.", "The gap in r²SCAN is typically 20 to 30% too narrow, by our tests.", "With spin–orbit coupling a gap in r²SCAN is usually too narrow, so it needn't be nearer the real one than the gap without."], "values": {"sites": {"Pb": {"Vzz_1e21_V_per_m2": -15.4, "asymmetry": 0.73}, "Cd": {"Vzz_1e21_V_per_m2": 11.7, "asymmetry": 0.27}, "B": {"Vzz_1e21_V_per_m2": 2.62, "asymmetry": 0.18, "Vzz_axis": "at 89° to its shortest bond (to O)", "isotope": "11B", "quadrupole_coupling_size_MHz": 2.58, "highest_NQR_line_MHz": 1.29}, "O1": {"Vzz_1e21_V_per_m2": -6.75, "asymmetry": 0.49, "isotope": "17O", "quadrupole_coupling_size_MHz": 4.18, "highest_NQR_line_MHz": 1.2}, "O2": {"Vzz_1e21_V_per_m2": -4.59, "asymmetry": 0.79, "isotope": "17O", "quadrupole_coupling_size_MHz": 2.84, "highest_NQR_line_MHz": 0.777}}}, "structure": {"cell": {"a": 9.339, "b": 5.378, "c": 6.434, "beta": 118.74}, "sites": [["Pb", "4i", 0.2073, 0, 0.6866], ["Cd", "2a", 0, 0, 0], ["B", "4i", 0.458, 0, 0.24], ["O", "4i", 0.2932, 0, 0.1501], ["O", "8j", 0.0483, 0.2812, 0.2841]], "relaxed_in": "r²SCAN", "starting_structure": "a calculated one from the Alexandria database"}, "ground_state": {"method": "r²SCAN", "program": "dft", "energy_above_hull_meV_per_atom": 44, "magnetic_order": "none"}, "notes_on_the_results": {"notes": ["By Löwdin's projections, B's p orbital along the axis of Vzz holds 0.56 electrons, and the two across it 0.64 each on average. These counts move charge from anions to cations, so they compare only between sites with like neighbours, and to about 0.03 electron. In our tests an imbalance of under 0.2 electron followed the gradient poorly."]}, "run_times": {"this_property": ["r²SCAN single point with electric field gradients (11 atoms, 288 k-points): 27 s on 4 vCPUs (Intel Xeon).", "r²SCAN single point (11 atoms, 288 k-points): 29 s on 4 vCPUs (Intel Xeon).", "Together these used 3.7 vCPU-minutes."]}}